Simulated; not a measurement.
{"formula": "BaMnBiF", "space_group": "P4/nmm", "property": "surface energy and band edges", "of": {"face": "(1 0 1)", "termination": "Ba, with MnF at 0.58 Å beneath it as cut"}, "method": {"name": "r²SCAN+rVV10 on a slab, with HSE06 for the band edges that are marked so", "program": "dft", "known_error": "Magnets with a gap are untested, and on ten faces of other crystals ionisation energies were on average 0.8 eV too low in r²SCAN and 0.4 eV off in HSE06, and up to 1.7 and 1.1 too low."}, "notes": ["The slab was started in the crystal's magnetic order, and no other was tried at the face.", "The moments are sizes, for each element's outermost atoms, however deep those lie. Each is within a sphere whose radius is about 0.4 of its atom's shortest bond, so a change in that bond at the face changes the value by that alone.", "The cut breaks 8.2 Ba–Bi (3.67 Å), 4.1 Ba–F (2.66 Å) and 4.1 Mn–Bi (2.83 Å) bonds per nm², besides 4.1 Mn–Mn (3.20 Å) contacts, for the two new faces together.", "The slab's atoms weren't shaken in DFT, so any distortion that orders the orbitals at the face may have been missed. In our tests with a U on six faces whose ions have a choice of orbitals, shaking lowered two surface energies, by 12 and 23%.", "The slab is bare and stoichiometric. A learned potential (PET-OMat) chose its cut and starting positions, from which r²SCAN+rVV10 relaxed it, with its middle held. A reconstruction may have been missed.", "The remaining notes are on the crystal's structure and ground state.", "Without spin–orbit coupling, the gap in r²SCAN+rVV10 of a compound of Pb, Bi or Po can be far wider than the real one, as it is in PbTe and Bi₂Te₃.", "With spin–orbit coupling a gap in r²SCAN+rVV10 is usually too narrow, so it needn't be nearer the real one than the gap without.", "r²SCAN+rVV10 can choose the wrong magnetic order, or give one to a crystal that really has none."], "caution": "Some of these results are doubtful; see the notes after them.", "values": {"surface_energy_J_per_m2": 0.74, "ionisation_energy_eV": 2.7, "electron_affinity_eV": 1.68, "ionisation_energy_hse06_eV": 2.85, "electron_affinity_hse06_eV": 1.44, "gap_at_face_eV": 1.02, "tensile_surface_stress_averaged_over_directions_N_per_m": -0.1, "outer_atoms_move_out_from_slab_middle_A": {"Ba": -0.27}, "moment_within_spheres_of_topmost_atoms_μB": {"Mn": 4.29}, "their_moment_within_spheres_in_the_crystal_μB": {"Mn": 4.27}}, "structure": {"origin_choice": 2, "cell": {"a": 4.526, "c": 9.79}, "sites": [["Ba", "2c", 0.25, 0.25, 0.358], ["Mn", "2a", 0.75, 0.25, 0], ["Bi", "2c", 0.25, 0.25, 0.8259], ["F", "2b", 0.75, 0.25, 0.5]], "relaxed_in": "r²SCAN+rVV10", "starting_structure": "a calculated one from the Open Quantum Materials Database", "slab": {"atoms": 80, "thickness_A": 20.5, "surface_cell": {"a": 4.53, "b": 21.57, "gamma": 90.0}}}, "ground_state": {"method": "r²SCAN+rVV10", "program": "dft", "energy_above_hull_meV_per_atom": 0, "magnetic_order": "antiferromagnetic"}, "notes_on_the_results": {"notes": ["Those differ slightly, which adds to the error of any difference between the runs, and can by itself fail a check.", "The values leave out spin–orbit coupling, which takes the crystal's gap from 1.02 to 0.74 eV, and can move both band edges."]}, "run_times": {"this_property": ["The learned potential PET-OMat, first guess at the structure, which DFT may not use (16 atoms): 7 s on 4 vCPUs (Intel Xeon).", "The learned potential PET-OMat, screening and relaxations of candidate slabs, 5 runs (at most 96 atoms): from 50 s (1 face) to 2.6 min (12 faces) on 16 vCPUs, summing to 6.2 min.", "r²SCAN+rVV10 single point, 15 runs (spin-polarised): from 12 s (16 atoms, 91 k-points) to 8.7 min (32 atoms, 144 k-points, cell with vacuum) on 16 vCPUs, summing to 31 min.", "r²SCAN+rVV10 single point (16 atoms, 50 k-points, spin-polarised): 10 s on 4 vCPUs (Intel Xeon).", "r²SCAN+rVV10 relaxation in a fixed cell, 6 runs (spin-polarised, cell with vacuum): from 68 s (48 atoms, 4 k-points, 5 steps) to 5.5 min (80 atoms, 10 k-points, 5 steps) on 16 vCPUs (Intel Xeon), summing to 19 min.", "r²SCAN+rVV10 single point with band energies, 3 runs (bands at 13 k-points, spin-polarised, cell with vacuum): from 4.2 min (80 atoms, 14 k-points) to 13 min (96 atoms, 7 k-points) on 16 vCPUs (Intel Xeon), summing to 22 min.", "r²SCAN+rVV10 single point with band energies (16 atoms, 36 k-points, bands at 1 k-point, spin-polarised): 10 s on 4 vCPUs (Intel Xeon).", "HSE06 single point, 4 runs (spin-polarised): from 27 s (16 atoms, 36 k-points) to 32 min (64 atoms, 4 k-points, cell with vacuum) on 16 vCPUs, summing to 49 min.", "PBEsol+U single point (16 atoms, 16 k-points, spin-polarised): 10 s on 4 vCPUs (Intel Xeon 6975P-C).", "HSE06 single point (16 atoms, 36 k-points, spin-polarised): 2.4 min on 16 vCPUs (AMD EPYC).", "Together these used 35 vCPU-hours.", "These runs were for 4 cuts of its faces together."]}}